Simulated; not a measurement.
{"film": "amorphous Ga–Zn oxide (Ga:Zn = 2:1)", "defect": "an oxygen vacancy", "method": "Plane-wave PAW DFT in VASP 6.6.1, with the potentials In_d, Ga_d_GW, Zn, O and H, at 450 eV, in a periodic amorphous cell of about 72 metal atoms, made self-consistent at the one k-point (¼, ¼, ¼). Each run begins with a rough one in PBEsol, which in a charged cell gives a BRMIX warning, as it starts from neutral atoms. Every run is a single point at a structure that r²SCAN relaxed in our DFT code, in a cell that a learned potential had quenched. A defect's structure is a minimum from a search about one site. It needn't be the lowest there, nor its charge the stable one. The cell has one defect for about 100 O, and a uniform background cancels any charge. Its O are matched to the perfect film's by the least movement, which also names any vacant site, and a distance from the defect is from the nearest of that site and its H. The O K edge is the absorption of X-rays by one O's 1s electron, in the dipole approximation, as the mean of three polarisations. The cell is made self-consistent, without spin, with a whole 1s electron or half of one taken from that O and from the cell, in the meta-GGA r²SCAN or LAK. With that density held, the empty levels are found at four special k-points. A line's energy is its level, plus the cost in total energy of the whole hole in the same functional, plus one constant for each method, which puts crystalline ZnO's highest peak at 537.6 eV, the median of seven published spectra, which span 1.1 eV. Lines are Gaussians, 1 eV wide at half height, and there are no vibrations or excitations of a second electron. Everything is for 528 to 548 eV. The edge is where the cross-section first reaches 0.25 Mb, the mean energy is weighted by it, and a peak is a maximum that stands out by 3% of the highest. An initial-state shift is the depth of r²SCAN's 1s level with no hole, less the mean in the perfect cell. For that, the levels of the half of the atoms that lie furthest from the defect are aligned with the perfect cell's. The O is the hydroxyl's, or at a vacancy the one within 4 Å whose level the vacancy changes most, up or down. It's compared with the O at the same site of the perfect film. A film's spectrum would be the mean over all its O. The initial-state shifts aren't corrected for the charged defect's periodic images or background. In, Ga and Zn count as bonded to O within 2.65, 2.35 and 2.5 Å, and to H within 2.45, 2.2 and 2.25, and H to O within 1.3.", "film's_making": "The film is modelled by 8 cubic, periodic and stoichiometric cells of 168 atoms, with no surface and no hydrogen of their own. A learned potential cooled each from a melt, at 10 K/ps from 1,900 to 700 K, at no pressure. r²SCAN relaxed the cells to zero pressure, though a cube keeps a shear stress of about 1 GPa, and aged them: it put a vacancy (neutral, and +2) or a proton at each O, or a hydride beside each metal atom, relaxed, undid that and relaxed again, and kept any form that was over 0.04 eV lower with no O–O or metal–metal bond. A wider search can still find lower ones. A sputtered or ALD film isn't made so, and its structure may differ.", "known_errors": "At three sites in r²SCAN with a whole hole, a 3×3×3 mesh in place of the four k-points changed the cross-section by 1% on average, and moved the edge and peaks by at most 0.1 eV, though a faint peak can come or go. No larger cell was tried, and no second code has repeated a spectrum.", "lab_check": "Six measured peaks of crystalline β-Ga₂O₃, In₂O₃ and Mg(OH)₂ were compared with our nearest ones. On the scale that we had fixed beforehand, from the highest peaks of ZnO and MgO, r²SCAN's with a whole hole were 1.0 eV off on average, or 30% of the peaks' spacing, which misses our bar of 15%. That matched different peaks of MgO, so after seeing the spectra we set the scale here on ZnO alone. On it the miss is 0.5 eV (15%) with a whole hole in either functional, which is no fresh test. Half a hole does as well on the oxides, but gives no separate first peak in the hydroxide. The heights weren't checked, and we found no measured spectrum of a film like these or of a defect.", "series": "O K edges: oxygen vacancies in amorphous Ga–Zn oxide (Ga:Zn = 2:1)", "cell": {"name": "cell 6, site 79", "atoms_with_no_defect": "Ga48 Zn24 O96", "side_Å": 12.84, "film's_density_g/cm³": 5.08}, "charge": "+2", "metals_about_the_vacant_site_in_the_perfect_film": "Ga3", "atoms_within_4_Å_of_the_defect_or_described_below,_by_their_numbers_in_this_cell,_xyz_in_Å": "the vacant site: 0.00 0.00 0.00; O 128: 0.55 -0.34 1.36; O 157: 1.00 0.85 -1.17; Ga 40: 1.64 -0.82 -0.38; Ga 24: -0.50 1.74 -0.55; Ga 35: -1.27 -0.28 1.60; O 136: -1.97 0.74 0.14; O 101: 0.04 2.79 0.90; O 120: -1.58 -2.01 -1.86; Ga 20: 1.78 0.49 2.60; O 121: 3.02 -0.64 0.80; O 135: -2.28 -1.78 1.37; O 90: 1.61 -2.62 -0.88; Zn 49: -2.81 -1.98 -0.45; O 160: -1.59 1.00 2.95; O 105: 2.69 -0.72 -2.14; O 79: -1.11 2.86 -1.82; Ga 32: 2.26 0.96 -2.66; Ga 38: -1.18 2.76 2.28; Zn 68: -1.75 -0.91 -3.46", "about_this_form": ["A wider search in r²SCAN has since found a lower form at this site and charge.", "The film doesn't go back once this defect is undone, so its changes include a lasting rearrangement."], "O": "atom 128", "is": "the most changed O within 4 Å", "neighbours_(and_how_many_O_each_metal_has)": "Ga at 1.83 Å (4 O), Ga at 1.93 Å (4 O), Ga at 2.11 Å (5 O)", "from_the_defect_Å": 1.51, "in_the_perfect_film": "Ga at 1.82 Å (4 O), Ga at 1.88 Å (4 O), Zn at 1.99 Å (4 O)", "moved_from_there_Å": 1.29, "initial-state_shift_in_r²SCAN_eV": 0.57, "of_which_the_change_from_the_perfect_film_eV": 0.74, "absorption_in_the_perfect_film": {"cross-section_in_Mb_at_every_0.5_eV_from_528_eV": {"r²SCAN, whole hole": "0.00 0.00 0.00 0.00 0.00 0.00 0.01 0.04 0.10 0.29 0.74 1.24 1.28 0.96 0.72 0.59 0.51 0.47 0.46 0.50 0.55 0.57 0.64 0.75 0.78 0.69 0.62 0.62 0.64 0.65 0.62 0.59 0.56 0.54 0.50 0.45 0.44 0.43 0.42 0.42 0.44", "r²SCAN, half a hole": "0.00 0.00 0.00 0.00 0.00 0.00 0.02 0.05 0.13 0.27 0.54 0.94 1.24 1.15 0.93 0.74 0.62 0.56 0.53 0.56 0.58 0.61 0.69 0.80 0.85 0.81 0.75 0.74 0.77 0.75 0.73 0.74 0.75 0.70 0.61 0.54 0.54 0.54 0.53 0.54 0.52", "LAK, whole hole": "0.00 0.00 0.00 0.00 0.00 0.00 0.01 0.04 0.13 0.37 0.88 1.27 1.16 0.85 0.65 0.54 0.48 0.44 0.43 0.47 0.52 0.55 0.63 0.73 0.75 0.67 0.60 0.61 0.64 0.65 0.60 0.55 0.54 0.52 0.48 0.44 0.43 0.43 0.41 0.42 0.43"}, "peaks_in_eV_(and_Mb)": {"r²SCAN, whole hole": "533.7 (1.34), 539.9 (0.79), 542.4 (0.65)", "r²SCAN, half a hole": "534.1 (1.25), 540.0 (0.85), 542.0 (0.77)", "LAK, whole hole": "533.6 (1.29), 539.8 (0.76), 542.3 (0.65)"}, "edge_eV": {"r²SCAN, whole hole": 532.43, "r²SCAN, half a hole": 532.44, "LAK, whole hole": 532.31}, "mean_energy_eV": {"r²SCAN, whole hole": 539.33, "r²SCAN, half a hole": 539.71, "LAK, whole hole": 539.29}}, "absorption_with_the_defect": {"cross-section_in_Mb_at_every_0.5_eV_from_528_eV": {"r²SCAN, whole hole": "0.00 0.00 0.00 0.00 0.00 0.00 0.00 0.03 0.10 0.25 0.61 1.16 1.56 1.47 1.03 0.64 0.55 0.61 0.65 0.61 0.63 0.70 0.70 0.67 0.67 0.65 0.61 0.53 0.41 0.33 0.31 0.29 0.28 0.26 0.26 0.27 0.31 0.35 0.36 0.36 0.37", "r²SCAN, half a hole": "0.00 0.00 0.00 0.00 0.00 0.00 0.01 0.04 0.11 0.24 0.47 0.77 1.14 1.57 1.46 0.94 0.71 0.76 0.78 0.75 0.81 0.85 0.83 0.84 0.85 0.86 0.84 0.72 0.55 0.46 0.41 0.38 0.34 0.31 0.30 0.32 0.36 0.39 0.38 0.39 0.41", "LAK, whole hole": "0.00 0.00 0.00 0.00 0.00 0.00 0.01 0.04 0.11 0.29 0.69 1.25 1.57 1.37 0.91 0.60 0.54 0.59 0.63 0.60 0.59 0.64 0.65 0.64 0.66 0.65 0.59 0.50 0.39 0.33 0.31 0.30 0.28 0.26 0.26 0.27 0.31 0.33 0.34 0.34 0.35"}, "peaks_in_eV_(and_Mb)": {"r²SCAN, whole hole": "534.1 (1.59), 538.7 (0.71)", "r²SCAN, half a hole": "534.7 (1.62), 540.6 (0.86)", "LAK, whole hole": "534.0 (1.58), 540.1 (0.66)"}, "edge_eV": {"r²SCAN, whole hole": 532.51, "r²SCAN, half a hole": 532.52, "LAK, whole hole": 532.42}, "mean_energy_eV": {"r²SCAN, whole hole": 538.37, "r²SCAN, half a hole": 538.72, "LAK, whole hole": 538.3}}, "change_from_the_perfect_film_eV": {"edge": {"r²SCAN, whole hole": 0.08, "r²SCAN, half a hole": 0.08, "LAK, whole hole": 0.11}, "mean energy": {"r²SCAN, whole hole": -0.96, "r²SCAN, half a hole": -0.98, "LAK, whole hole": -0.99}}, "run_times": ["r²SCAN ground state, with core levels and field gradients, in VASP, 2 runs (167 to 168 atoms): 390 to 411 s each on 16 vCPUs (AMD EPYC, Intel Xeon).", "r²SCAN single point with a core hole, and its absorption at that density, in VASP, 2 runs (167 to 168 atoms): 2,007 to 2,096 s each on 16 vCPUs (AMD EPYC).", "r²SCAN single point with half a core hole, and its absorption at that density, in VASP, 2 runs (167 to 168 atoms): 1,668 to 1,912 s each on 16 vCPUs (AMD EPYC, Intel Xeon).", "LAK single point with a core hole, and its absorption at that density, in VASP, 2 runs (167 to 168 atoms): 1,852 to 1,921 s each on 16 vCPUs (Intel Xeon).", "LAK ground state, with core levels and field gradients, in VASP, 2 runs (167 to 168 atoms): 413 to 666 s each on 16 vCPUs (AMD EPYC, Intel Xeon)."]}